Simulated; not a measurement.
{"material": "amorphous La₆₀Zr₄₀ oxynitride with 5% N", "nominal_atomic_percent": {"La": 22.57, "N": 3.12, "O": 59.27, "Zr": 15.05}, "how_its_cells_were_made": "The learned potential PET-MAD-S 1.6 cooled 6 melts of about 100 atoms (starting temperature 3900 to 4400 K) at 87 to 290 K/ps, with its pressure corrected to DFT's, to 45% of their starting temperature, and then to 300 K in a few ps. VASP, in r²SCAN+rVV10 without spin, then relaxed each glass's atoms and volume at 0 K. Springs kept the hot anions from pairing. So fast a quench leaves more disorder than a real glass has, and the composition may really crystallise or unmix.", "cell": "Number 1 of 6. One cell's values scatter about the glass's.", "atoms_in_the_cell": {"La": 23, "N": 3, "O": 60, "Zr": 15}, "structure": {"method": "A learned potential's quench, last relaxed in r²SCAN+rVV10 by our DFT code.", "cubic_cell_side_angstrom": 11.681, "positions_angstrom": {"La": [[2.51, 9.8, 6.41], [5.77, 3.61, 3.49], [8.12, 2.32, 8.95], [8.97, 11.42, 2.5], [3.03, 1.19, 8.99], [11.67, 1.86, 7.29], [8.59, 6.1, 3.37], [8.98, 2.3, 4.61], [6.82, 9.18, 5.08], [5.61, 0.68, 11.58], [6.34, 8.91, 1.42], [9.02, 11.04, 10.48], [2.96, 8.76, 2.93], [7.89, 5.5, 6.95], [10.97, 8.67, 0.75], [0.1, 1.6, 11.46], [5.43, 9.97, 8.53], [2.43, 9.93, 10.92], [10.72, 8.57, 4.83], [11.46, 5.35, 6.54], [0.7, 11.32, 3.03], [10.21, 4.92, 9.97], [5.57, 4.4, 9.98]], "N": [[9.58, 9.27, 7.03], [5.77, 2.53, 7.98], [3.17, 11.3, 4.2]], "O": [[7.94, 8.46, 3.05], [10.07, 3.67, 7.87], [10.65, 1.58, 2.92], [0.46, 7.87, 7.23], [9.97, 0.5, 8.42], [1.4, 9.62, 1.35], [3.11, 8.96, 8.71], [9.6, 11.45, 5.02], [4.43, 7.67, 0.89], [10.72, 7.01, 2.67], [1.77, 0.21, 7.0], [0.85, 1.28, 4.8], [1.44, 4.14, 2.14], [5.48, 5.44, 7.56], [1.33, 0.02, 10.26], [3.57, 3.81, 8.96], [10.0, 4.27, 2.15], [2.93, 6.45, 7.22], [1.18, 9.32, 4.53], [7.23, 4.84, 1.78], [0.8, 5.05, 4.42], [0.72, 5.47, 8.84], [10.56, 9.83, 2.84], [3.42, 1.77, 11.41], [2.62, 6.43, 10.49], [4.6, 10.69, 1.33], [7.01, 10.74, 6.92], [9.7, 6.38, 5.42], [7.76, 4.69, 9.3], [0.54, 8.51, 9.91], [4.41, 11.6, 7.22], [4.81, 8.75, 6.43], [10.78, 6.43, 0.05], [9.76, 6.51, 8.27], [1.0, 2.6, 9.33], [10.44, 11.38, 0.58], [2.63, 2.94, 3.92], [6.77, 2.82, 11.29], [1.85, 6.65, 2.01], [4.3, 11.11, 10.08], [7.79, 2.05, 2.39], [4.73, 1.79, 2.22], [7.65, 4.2, 4.81], [6.48, 0.16, 4.42], [3.35, 7.04, 4.42], [6.62, 6.89, 5.46], [5.29, 9.43, 3.41], [7.49, 10.82, 0.73], [4.81, 2.18, 5.4], [9.54, 2.71, 11.09], [2.49, 2.79, 6.83], [7.04, 0.1, 9.61], [3.44, 4.27, 11.57], [8.05, 1.51, 6.64], [4.31, 4.78, 5.15], [1.44, 1.57, 1.78], [9.47, 8.87, 10.32], [4.05, 4.77, 2.27], [0.48, 4.15, 11.47], [10.93, 3.22, 5.3]], "Zr": [[3.06, 2.76, 1.43], [10.49, 8.31, 8.57], [1.87, 7.33, 8.72], [9.01, 11.19, 6.88], [2.79, 1.36, 5.36], [3.26, 6.11, 0.74], [4.87, 11.56, 3.2], [1.9, 4.33, 10.03], [4.34, 3.71, 7.01], [11.56, 5.47, 1.61], [6.04, 0.98, 6.52], [4.59, 6.73, 6.09], [2.67, 5.17, 3.8], [8.28, 3.32, 1.0], [0.44, 2.9, 3.61]]}}, "density": {"method": "The volume that VASP's r²SCAN+rVV10 gave after the learned potential's quench.", "known_error": "It was 4% from the measured density (root mean square) in 45 oxide glasses and dense films.", "g_per_cm3": 5.8}, "thermal_conductivity": {"method": "Calculated by the harmonic theory of Allen and Feldman, in r²SCAN+rVV10 without spin, by our plane-wave PAW DFT code. That relaxed the cell's atoms again at its volume, to 0.003 eV/Å, and found its force constants by perturbation theory, at 500 eV and Γ. They were interpolated to 4×4×4 wavevectors, with the long-ranged forces of the Born charges. A mode's diffusivity sums its couplings to the others by the heat flux, and we gave that sum's delta function a Gaussian's standard deviation of 0.89 meV, which is four spacings of the lower half of the modes. The modes have Bose–Einstein statistics, and the structure is frozen at every temperature. Anharmonicity, the long free paths of sound waves, any electrons' heat and a film's interfaces are left out.", "known_error": "It usually reads low, and it failed its check on films. For about 55 bulk oxide glasses at room temperature, it gave a median 0.8 of the measured value, and 0.65 to 1.1 for eight in ten. About a quarter of those were measured as diffusivities, which we multiplied by our own heat capacities. For 19 oxide and nitride films the median was 0.8 too, but that range was 0.5 to 1.6, and it predicted the changes between one laboratory's films no better than assuming none. In–Zn and In–Ga–Zn oxides read 0.45 to 0.75, and no oxide of Hf or Zr could be checked. Other temperatures are nearly unchecked, and the cold values can be much lower still, as Si₃N₄'s was at 100 K.", "at_300_k_w_per_m_k": 0.737, "along_x_y_and_z_at_300_k_w_per_m_k": [0.694, 0.762, 0.756], "by_temperature_w_per_m_k": {"100 K": 0.399, "150 K": 0.538, "200 K": 0.632, "250 K": 0.695, "300 K": 0.737, "400 K": 0.788, "500 K": 0.814, "600 K": 0.83}}, "dielectric_response": {"method": "Perturbation theory in r²SCAN+rVV10 by our DFT code, on a shifted 2×2×2 mesh, with the ions' part from the harmonic modes at Γ. One soft mode can dominate that part in a cell.", "known_error": "These weren't themselves checked against measurements. In 356 oxide cells both constants were a median 2% above those of a method in VASP, whose static constant erred by about 25% against measured oxides. That one was 1.6 to 1.8 times too high for five of nine films with much La or Zr, and only 0.4 to 0.6 of the four highest measured constants, those of Nb₂O₅, SrTa₂O₆, LaLuO₃ and a bismuth borate.", "electronic_dielectric_constant": 4.43, "static_dielectric_constant": 21.9, "mean_born_charges_e": {"La": 4.14, "N": -3.03, "O": -2.6, "Zr": 4.68}}, "notes_on_the_results": {"remarks": ["2 of the 6 melts showed Bragg peaks at first, and ended amorphous only when cooled again, faster."]}, "run_times": ["r²SCAN+rVV10 relaxation, perturbation theory with a field and Allen–Feldman sums in our DFT code (101 atoms): 866 s on 16 vCPUs (AMD EPYC)."]}